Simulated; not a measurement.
{"formula": "Mg8PtGa2", "space_group": "C2/m", "property": "plasma frequency and Fermi velocity", "method": {"name": "r²SCAN", "program": "The DFT code and BoltzTraP2 26.3.1", "known_error": "In our tests on 28 metals, its plasma frequencies missed the measured ones by 13% in the median and were mostly too high, most of all in the magnets Fe and FeSn, at 1.7 and 2.6 times the measured."}, "notes": ["BoltzTraP2 interpolated the bands from 2071 irreducible k-points. The sums over the Fermi surface are at 300 K, without spin–orbit coupling. The plasma frequency is Drude's, unscreened. All electrons are taken to have one mean free path λ, which isn't calculated. Correlations that make electrons heavier are left out."], "structure": {"cell": {"a": 15.474, "b": 4.566, "c": 6.674, "beta": 114.01}, "sites": [["Mg", "4i", 0.1018, 0, 0.4307], ["Mg", "4i", 0.1603, 0, 0.9289], ["Mg", "4i", 0.3132, 0, 0.7385], ["Mg", "4i", 0.4798, 0, 0.2099], ["Pt", "2a", 0, 0, 0], ["Ga", "4i", 0.3211, 0, 0.3239]], "relaxed_in": "r²SCAN", "starting_structure": "a calculated one from the Alexandria database"}, "values": {"plasma_frequency_eV": 4.9, "rms_fermi_velocity_1e5_m_per_s": 8.01, "resistivity_times_mean_free_path_1e-16_ohm_m2": 17.4, "lowest_plasma_frequency_eV": 4.39, "highest_plasma_frequency_eV": 5.33, "resistivity_times_mean_free_path_along_best_axis_1e-16_ohm_m2": 15.1, "resistivity_times_mean_free_path_along_worst_axis_1e-16_ohm_m2": 21.0}, "ground_state": {"method": "r²SCAN", "program": "dft", "energy_above_hull_meV_per_atom": 23, "magnetic_order": "none"}, "notes_on_the_results": {"notes": ["The plasma frequency is 5.33 eV at 11° from the normal to the bc plane, 4.92 along b and 4.39 at 11° from c, with a root mean square of 4.90. On their own k-mesh, these sums have 0.28 states per eV and atom at the Fermi level.", "The resistivity times λ is 15.1 × 10⁻¹⁶ Ω m² at 11° from the normal to the bc plane, 17.2 along b and 21.0 at 11° from c, with a harmonic mean of 17.4."]}, "run_times": {"this_property": ["r²SCAN single point with band energies, 7 runs (11 atoms, 192 k-points): from 11 s (bands at 102 k-points) to 38 s (bands at 2,071 k-points) on 16 vCPUs (AMD EPYC), summing to 2.2 min.", "BoltzTraP2, band interpolation and Boltzmann transport, 4 runs (11 atoms, 6 bands): from 11 s (257 irreducible k-points) to 41 s (2,071 irreducible k-points) on 4 vCPUs, summing to 75 s.", "Together these used 40 vCPU-minutes."]}}